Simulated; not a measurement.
{"formula": "Sr2CaP2", "space_group": "Ibam", "property": "point defect", "of": {"defect": "Ca on Sr's site"}, "method": {"name": "r²SCAN+rVV10 supercell at one k-point, searched from several starting structures in PBEsol, corrected for its size, and set against HSE06's band edges", "program": "VASP 6.6.1, with our DFT code for the band edges and the permittivity, and pydefect 0.10.1 for the correction"}, "notes": ["Charges from +4 to −2 were calculated, in a supercell of 50 atoms whose images lie 11.9 Å apart. There, at one mean-value k-point, away from Γ, VASP relaxed 22 defect structures with PBEsol, and then, with r²SCAN+rVV10, the best at each charge that the defect held. A relaxation stops, often at its first step in the second functional, once it is predicted to gain under 4 meV more in the first or 8 meV in the second, and that gain is counted. One that runs out of steps may have up to 50 meV left. The size correction (after Kumagai and Oba) uses a static permittivity of 11 to 43 by axis.", "The remaining notes are on the crystal's structure and ground state.", "The gap in r²SCAN+rVV10 is typically 20 to 30% too narrow, by our tests."], "caution": "Some of these results are doubtful; see the notes after them.", "structure": {"cell": {"a": 7.665, "b": 11.888, "c": 6.544}, "sites": [["Sr", "8j", 0.1401, 0.3535, 0], ["Ca", "4a", 0, 0, 0.25], ["P", "8j", 0.2471, 0.1105, 0]], "relaxed_in": "r²SCAN+rVV10", "starting_structure": "a calculated one from the Alexandria database"}, "values": {"host_band_gap_eV": 1.96, "stable_charges": [0], "transition_levels": [], "formation_energy_with_fermi_level_at_valence_band_top_eV": {"+3": 1.09, "+2": 0.72, "0": 0.36, "-1": 2.54}, "formation_energy_with_fermi_level_in_mid_gap_eV": 0.36, "growth_for_these_energies": {"favours_the_defect": "most", "chemical_potentials_from_elements_at_0_K_eV": {"Ca": -0.61, "Sr": -0.41}, "in_equilibrium_with": ["the phases into which the crystal would decompose, in its place", "solid Sr₃P₂ from the Materials Project", "solid SrCa₂P₂ from Alexandria"]}}, "ground_state": {"method": "r²SCAN+rVV10", "program": "our DFT code", "energy_above_hull_meV_per_atom": 49, "magnetic_order": "none"}, "notes_on_the_results": {"notes": ["Aligned by the mean electrostatic potential, HSE06's valence-band top lies 0.29 eV below r²SCAN+rVV10's, and its conduction-band bottom 0.13 eV above r²SCAN+rVV10's, whose gap is 1.54 eV with the supercell's settings. Unless it is said below, a deep level stays put while those edges move, so its depth changes by that edge's shift.", "The defect is neutral at every Fermi level, with no level in the gap. No positive state was found to be stable in the gap (though the crossing (+2/0) lies only 0.18 eV inside the valence band). No negative state was found to be stable in the gap (though the crossing (0/−1) lies only 0.22 eV inside the conduction band).", "At a charge of 0, it has 5 P at 2.91 to 3.41 Å and 2 Ca at 3.62 Å, where Sr had 5 P at 3.00 to 3.41 Å and 2 Ca at 3.65 Å.", "At a charge of +2 it or the atoms near it can rearrange, but the best such structure that was found misses being stable by 0.36 eV where it comes nearest: it has 5 P at 2.80 to 3.11 Å and 2 Ca at 3.48 to 3.69 Å, where Sr had 5 P at 3.00 to 3.41 Å and 2 Ca at 3.65 Å, and lies 0.6 Å off the site, and 2 P atoms have moved 1.1 to 1.3 Å off their sites, and two P have formed a bond of 2.34 Å.", "These energies put the crystal 49 meV per atom above its competing phases of other formulas, so it is taken as level with them, which narrows the chemical potentials' range or fixes them.", "With the Fermi level at the valence-band top, the formation energy is 2.13 eV at a charge of +4. By these runs that charge is never stable, and in a larger cell the defect may not keep it.", "At a charge of −1, where it isn't stable, the last carriers may be the band's own, which only so small a cell holds near the defect. An electron that might trap itself beside it wasn't sought. Only the nearest neighbours are listed, so longer bonds may be left out."], "on_the_method": {"known_error": "This sort of defect wasn't checked systematically, but donors' levels deeper than 0.1 eV were 0.4 eV from measured ones on average, and anion vacancies' 0.6 eV; formation energies were 0.5 eV off for Schottky and Frenkel pairs, nearly all in halides, and a like calculation of neutral oxygen vacancies was 0.8 eV off."}}, "run_times": {"this_property": ["Our DFT code, r²SCAN single point, 2 runs (10 atoms): 6 s (32 k-points) and 10 s (144 k-points) on 4 vCPUs (AMD EPYC).", "Our DFT code, r²SCAN single point with band energies, 3 runs (10 atoms): from 7 s (32 k-points, bands at 4 k-points) to 14 s (32 k-points, bands at 63 k-points) on 4 vCPUs, summing to 33 s.", "Our DFT code, HSE06 single point with band energies (10 atoms, 32 k-points, bands at 1 k-point): 48 s on 16 vCPUs (Intel Xeon).", "Our DFT code, r²SCAN DFPT Γ-point phonons, permittivity and Born charges with their ground state (10 atoms, 48 k-points, further k-points of its own for the field's response): 56 s on 16 vCPUs (AMD EPYC).", "Our DFT code, r²SCAN DFPT Γ-point phonons with their ground state (10 atoms, 240 k-points): 97 s on 16 vCPUs (Intel Xeon).", "pydefect, finite-size charge corrections, 28 runs: 2 to 7 s each on 4 vCPUs, summing to 78 s.", "Its runs, timed or not, include those on the perfect crystal, and any on an element, but not those behind its hull of competing phases."]}}